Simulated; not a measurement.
{"formula": "MgPd6Al8", "space_group": "R-3", "property": "plasma frequency and Fermi velocity", "method": {"name": "r²SCAN", "program": "The DFT code and BoltzTraP2 26.3.1", "known_error": "In our tests on 28 metals, its plasma frequencies missed the measured ones by 13% in the median and were mostly too high, most of all in the magnets Fe and FeSn, at 1.7 and 2.6 times the measured."}, "notes": ["BoltzTraP2 interpolated the bands from 3386 irreducible k-points. The sums over the Fermi surface are at 300 K, without spin–orbit coupling. The plasma frequency is Drude's, unscreened. All electrons are taken to have one mean free path λ, which isn't calculated. Correlations that make electrons heavier are left out."], "values": {"plasma_frequency_eV": 5.26, "rms_fermi_velocity_1e5_m_per_s": 8.39, "resistivity_times_mean_free_path_1e-16_ohm_m2": 16.1, "lowest_plasma_frequency_eV": 4.7, "highest_plasma_frequency_eV": 5.52, "resistivity_times_mean_free_path_along_best_axis_1e-16_ohm_m2": 15.2, "resistivity_times_mean_free_path_along_worst_axis_1e-16_ohm_m2": 18.1}, "structure": {"cell": {"a": 7.358, "c": 15.484}, "sites": [["Mg", "3a", 0, 0, 0], ["Pd", "18f", 0.0003, 0.3395, 0.947], ["Al", "6c", 0, 0, 0.3337], ["Al", "18f", -0.0004, 0.3322, 0.1179]], "relaxed_in": "r²SCAN", "starting_structure": "a calculated one from the Alexandria database"}, "ground_state": {"method": "r²SCAN", "program": "dft", "energy_above_hull_meV_per_atom": 17, "magnetic_order": "none"}, "notes_on_the_results": {"notes": ["The plasma frequency is 5.52 eV in the ab plane and 4.70 along c, with a root mean square of 5.26. On their own k-mesh, these sums have 0.24 states per eV and atom at the Fermi level.", "The resistivity times λ is 15.2 × 10⁻¹⁶ Ω m² in the ab plane and 18.1 along c, with a harmonic mean of 16.1."]}, "run_times": {"this_property": ["r²SCAN single point with band energies, 3 runs (15 atoms, 162 k-points): from 9 s (bands at 56 k-points) to 25 s (bands at 320 k-points) on 16 vCPUs (AMD EPYC), summing to 49 s.", "BoltzTraP2, band interpolation and Boltzmann transport, 4 runs (15 atoms, 4 bands): from 6 s (56 irreducible k-points) to 15 s (1,342 irreducible k-points) on 4 vCPUs (AMD EPYC), summing to 39 s.", "BoltzTraP2, band interpolation and Boltzmann transport (15 atoms, 4 bands, 3,386 irreducible k-points): 49 s on 32 vCPUs (AMD EPYC).", "r²SCAN single point with band energies, 10 runs (15 atoms, 162 k-points): from 19 s (bands at 320 k-points) to 53 s (bands at 846 k-points) on 16 vCPUs (AMD EPYC), summing to 5.1 min.", "Together these used 2.1 vCPU-hours."]}}